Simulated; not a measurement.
{"material": "amorphous SiO₂/largely crystalline HfO₂ with an oxide layer of 50% Ce and 50% Li", "family": "dipole layers between amorphous silica and largely crystalline hafnia", "design": {"dopant": "Li", "codopant": "Ce", "share": 50}, "added_cations_1e14_per_cm2": {"Ce": 3.63, "Li": 3.63}, "method": "Learned potentials made this structure. NEP89 quenched the two films, and PET-MAD relaxed them, and then, with every mass set to 25 u, melted the middle of the stack at 5000 K, held it at 3200 K for 4.5 ps, cooled it to 1400 K in 9 ps and then to 100 K, and relaxed it. r²SCAN at 500 eV (PAW, Γ point, dipole correction) then relaxed it for up to 12 steps, towards 0.12 eV/Å. Atoms tagged 0 stayed where the potentials put them, and those tagged 2 moved as one body. The undoped stacks' and crystalline oxides' values were calculated beforehand in the DFT code, with the same PAW files. A threshold shift is the vacuum step of a blank, which is the same stack with a layer of HfO₂, less this stack's.", "check_against_measurements": "This method missed its check: for six elements, differences between mean shifts were 0.32 V off, where 0.25 was allowed and predicting no change gives 0.44. That supports a large change's direction, and not its size. The other quantities are unchecked. No measured shift was compared for Ce. No measured shift was compared for Li.", "limits": "There is no silicon channel, gate metal or fixed charge, and the layer was put at the interface by hand. The potentials have no explicit long-range electrostatics. PET-MAD's energies favour large dipoles more than r²SCAN's do, so it probably exaggerates differences between layers. The slab's free faces can set its gap. The melt's height is fixed by an assumed volume for each oxide, which the added thickness mostly repeats.", "note": "This is one small glass. Its step scatters from glass to glass by 0.6 to 1.2 V, depending on the layer, so only the mean of many is a prediction. A state's shares are as the DFT code divides it among the atoms, and another division would give other shares.", "zero_of_the_shifts": "The blank only adds HfO₂ to HfO₂, which should shift nothing, yet its vacuum step lies 0.26 ± 0.05 V from that of the stack with no layer, for an unknown cause. So the zero of these shifts is unsure by about that much, and those from the blank were mostly more negative than the measured ones.", "threshold_shift_of_all_cells_V": {"mean": -0.729, "standard_error": 0.064, "cells": 121, "mean_from_the_stack_with_no_layer": -0.467}, "r2SCAN": {"vacuum_step_hafnia_less_silica_eV": -0.967, "slab_gap_eV": 1.314, "highest_filled_state_shares": {"O": 0.94, "Si": 0.0, "Hf": 0.04, "Li": 0.0, "Ce": 0.02}, "lowest_empty_state_shares": {"O": 0.04, "Si": 0.0, "Hf": 0.0, "Li": 0.0, "Ce": 0.95}, "threshold_shift_V": -0.651, "largest_force_left_eV_per_angstrom": 0.084, "dopants": {"Ce": {"effective_coordination_number": 5.46, "oxygen_bond_angstrom": 2.29, "share_of_its_oxygens_on_Si": 0.41, "share_of_its_oxygens_on_Hf": 0.59}, "Li": {"effective_coordination_number": 3.33, "oxygen_bond_angstrom": 1.961, "share_of_its_oxygens_on_Si": 0.38, "share_of_its_oxygens_on_Hf": 0.92}}, "Si_O_Si_bridges": 40, "oxygens_on_one_Si": 16, "O_O_bonds": 0}, "structure_from_the_learned_potentials": {"cell_angstrom": [10.5, 10.5, 29.0], "elements": "O O O O O O Si Si O Si Si O Si Si O O O Si O O O O O Si O Si O O O O O O Si O O Si Si Si O Si O O O O Si O O O Si O O Si Si Si O Si O O O Si O Si O O O Si O O O Si O O O Hf O Hf O O Hf O O O O O Hf Hf O O O O O O Hf O Hf O O O O Hf O O O O O O Hf Hf Hf Hf O O Hf O O O Hf Hf O O O Hf O O O Hf Hf Hf O Hf O O O Hf Hf O O Hf O O O O O Hf Li Ce O O O Li O Li O O Ce O O Ce O Ce O Li", "tags": "010010110101110000001111100001100101110110010101000011100010001111111111211221122212122212112112111122211112121122222122212122222121121112112111111111111111111111", "positions_angstrom": [[6.141, 8.973, 7.552], [9.373, 4.874, 12.601], [9.391, 1.949, 9.312], [10.166, 5.298, 6.506], [1.135, 7.739, 10.044], [6.963, 2.756, 8.665], [8.328, 3.209, 9.444], [8.007, 0.443, 16.842], [1.742, 6.793, 5.734], [4.302, 10.371, 10.614], [8.683, 5.002, 7.112], [8.832, 0.314, 11.402], [8.348, 3.637, 12.563], [4.034, 5.393, 15.87], [5.403, 3.307, 6.707], [3.148, 7.397, 7.911], [1.824, 9.548, 8.235], [3.17, 6.574, 6.506], [3.683, 3.306, 8.685], [4.172, 9.455, 9.302], [5.236, 1.28, 13.817], [5.612, 5.64, 15.574], [3.668, 9.944, 14.812], [4.071, 2.832, 10.207], [3.149, 5.817, 10.008], [0.199, 6.823, 6.256], [8.494, 9.266, 6.828], [4.538, 7.1, 5.778], [6.724, 8.22, 5.257], [2.887, 0.063, 11.387], [4.83, 1.372, 10.264], [7.877, 6.436, 6.891], [0.592, 8.653, 8.822], [1.22, 5.7, 11.657], [10.077, 9.801, 9.306], [9.028, 0.411, 9.791], [2.132, 6.753, 10.855], [3.805, 1.046, 14.551], [7.638, 0.006, 9.066], [4.747, 7.816, 11.905], [9.974, 10.385, 13.822], [3.407, 5.007, 6.758], [8.854, 4.558, 8.686], [0.914, 5.237, 14.215], [5.357, 8.448, 6.195], [5.298, 7.657, 13.38], [4.016, 9.436, 6.537], [2.639, 1.634, 13.548], [8.147, 7.855, 6.046], [7.968, 3.675, 6.427], [6.979, 1.038, 6.719], [7.304, 10.127, 7.54], [2.226, 1.408, 11.985], [4.749, 5.53, 10.1], [3.069, 6.686, 15.628], [4.506, 4.257, 7.674], [0.11, 7.644, 7.658], [5.345, 5.358, 8.587], [5.206, 9.409, 11.59], [3.329, 9.028, 7.986], [9.567, 7.525, 5.278], [6.842, 2.643, 7.055], [7.982, 3.442, 10.99], [7.183, 1.314, 17.961], [0.64, 1.329, 11.911], [9.741, 0.92, 12.62], [4.939, 4.069, 10.817], [7.757, 8.393, 14.687], [5.446, 6.758, 10.874], [0.172, 5.777, 12.888], [3.13, 7.667, 11.772], [2.725, 2.664, 11.097], [10.388, 3.639, 23.741], [1.838, 6.381, 19.608], [6.175, 2.804, 19.707], [10.386, 10.33, 22.216], [5.137, 9.212, 21.928], [0.946, 8.556, 15.632], [10.235, 2.787, 16.967], [5.136, 6.49, 21.729], [5.137, 3.96, 21.919], [6.884, 3.64, 23.739], [3.461, 0.251, 20.168], [8.636, 9.215, 21.923], [5.261, 1.031, 19.417], [6.886, 5.078, 22.209], [10.389, 6.446, 23.681], [10.384, 1.196, 23.693], [7.011, 5.032, 20.018], [1.636, 9.21, 21.924], [9.423, 2.958, 18.819], [1.36, 2.207, 18.339], [1.636, 7.738, 23.313], [7.295, 7.839, 19.713], [2.771, 2.998, 16.979], [8.637, 3.965, 21.927], [5.31, 6.51, 18.442], [5.91, 3.757, 17.268], [9.595, 0.805, 16.725], [5.145, 8.01, 19.69], [5.144, 1.239, 21.732], [8.636, 6.492, 21.726], [3.383, 8.886, 23.743], [10.493, 5.43, 20.09], [3.512, 4.05, 15.126], [7.188, 0.618, 15.455], [4.922, 4.439, 19.03], [1.636, 2.491, 23.318], [8.698, 6.288, 19.606], [5.136, 7.739, 23.316], [9.52, 6.842, 15.84], [8.168, 5.537, 17.824], [10.389, 5.076, 22.21], [3.387, 6.443, 23.685], [1.641, 6.487, 21.727], [10.385, 8.887, 23.74], [3.386, 10.324, 22.215], [0.948, 6.252, 16.024], [6.886, 6.446, 23.684], [6.887, 8.888, 23.742], [8.638, 1.244, 21.732], [8.517, 9.421, 19.418], [1.638, 3.958, 21.923], [0.924, 4.492, 16.95], [3.388, 3.637, 23.74], [3.387, 5.076, 22.21], [8.636, 7.742, 23.311], [5.138, 2.492, 23.314], [3.389, 1.195, 23.684], [7.591, 3.481, 18.386], [1.632, 1.238, 21.735], [4.927, 9.555, 18.435], [1.89, 9.931, 17.876], [6.887, 10.33, 22.217], [9.776, 8.444, 14.518], [3.611, 4.873, 17.425], [8.088, 9.399, 17.448], [8.637, 2.492, 23.318], [10.258, 0.07, 20.026], [3.268, 5.038, 20.07], [6.891, 1.197, 23.692], [9.836, 7.94, 19.185], [1.589, 7.106, 17.782], [1.654, 0.631, 19.416], [0.417, 8.623, 17.637], [5.988, 9.508, 14.224], [9.074, 2.291, 13.149], [1.27, 2.225, 15.739], [3.176, 7.825, 19.873], [9.446, 1.963, 20.278], [7.062, 3.837, 13.505], [1.86, 3.499, 14.306], [10.242, 7.331, 13.013], [5.509, 8.415, 16.062], [3.312, 8.734, 16.795], [4.004, 1.683, 16.031], [8.331, 3.228, 16.332], [6.337, 2.923, 15.278], [3.95, 2.501, 18.634], [7.101, 6.994, 16.483], [6.836, 10.365, 20.176], [0.613, 0.423, 15.466]]}, "structure_after_r2SCAN": {"cell_angstrom": [10.5, 10.5, 29.0], "elements": "O O O O O O Si Si O Si Si O Si Si O O O Si O O O O O Si O Si O O O O O O Si O O Si Si Si O Si O O O O Si O O O Si O O Si Si Si O Si O O O Si O Si O O O Si O O O Si O O O Hf O Hf O O Hf O O O O O Hf Hf O O O O O O Hf O Hf O O O O Hf O O O O O O Hf Hf Hf Hf O O Hf O O O Hf Hf O O O Hf O O O Hf Hf Hf O Hf O O O Hf Hf O O Hf O O O O O Hf Li Ce O O O Li O Li O O Ce O O Ce O Ce O Li", "tags": "010010110101110000001111100001100101110110010101000011100010001111111111211221122212122212112112111122211112121122222122212122222121121112112111111111111111111111", "positions_angstrom": [[6.141, 8.973, 7.552], [9.382, 4.926, 12.596], [9.391, 1.949, 9.312], [10.166, 5.298, 6.506], [1.144, 7.754, 10.048], [6.963, 2.756, 8.665], [8.328, 3.212, 9.446], [7.904, 0.646, 16.893], [1.742, 6.793, 5.734], [4.262, 10.402, 10.604], [8.683, 5.002, 7.112], [8.817, 0.345, 11.398], [8.321, 3.72, 12.554], [3.987, 5.596, 15.907], [5.403, 3.307, 6.707], [3.148, 7.397, 7.911], [1.824, 9.548, 8.235], [3.17, 6.574, 6.506], [3.683, 3.306, 8.685], [4.172, 9.455, 9.302], [5.159, 1.413, 13.837], [5.566, 5.844, 15.629], [3.596, 10.102, 14.881], [4.07, 2.864, 10.212], [3.15, 5.848, 10.031], [0.199, 6.823, 6.256], [8.494, 9.266, 6.828], [4.538, 7.1, 5.778], [6.724, 8.22, 5.257], [2.846, 0.126, 11.378], [4.81, 1.396, 10.262], [7.877, 6.436, 6.891], [0.592, 8.653, 8.822], [1.226, 5.778, 11.729], [10.077, 9.801, 9.306], [9.028, 0.414, 9.787], [2.141, 6.791, 10.884], [3.734, 1.198, 14.58], [7.638, 0.006, 9.066], [4.756, 7.871, 11.927], [9.95, 10.503, 13.826], [3.407, 5.007, 6.758], [8.854, 4.558, 8.686], [0.858, 5.401, 14.283], [5.357, 8.448, 6.195], [5.311, 7.77, 13.407], [4.016, 9.436, 6.537], [2.56, 1.728, 13.554], [8.147, 7.855, 6.046], [7.968, 3.675, 6.427], [6.979, 1.038, 6.719], [7.304, 10.127, 7.54], [2.19, 1.48, 11.978], [4.752, 5.564, 10.108], [3.018, 6.887, 15.678], [4.506, 4.257, 7.674], [0.11, 7.644, 7.658], [5.345, 5.358, 8.587], [5.174, 9.47, 11.595], [3.329, 9.028, 7.986], [9.567, 7.525, 5.278], [6.842, 2.643, 7.055], [7.968, 3.49, 10.982], [7.101, 1.539, 18.009], [0.602, 1.42, 11.879], [9.711, 1.006, 12.599], [4.943, 4.099, 10.819], [7.728, 8.61, 14.762], [5.444, 6.795, 10.897], [0.135, 5.883, 12.922], [3.14, 7.713, 11.792], [2.721, 2.723, 11.099], [10.309, 3.892, 23.802], [1.763, 6.605, 19.67], [6.076, 3.045, 19.755], [10.308, 10.583, 22.276], [5.058, 9.464, 21.989], [0.88, 8.714, 15.655], [10.16, 2.991, 17.005], [5.057, 6.742, 21.79], [5.058, 4.213, 21.98], [6.806, 3.893, 23.799], [3.387, 0.484, 20.218], [8.558, 9.468, 21.984], [5.183, 1.265, 19.477], [6.808, 5.331, 22.27], [10.31, 6.699, 23.742], [10.306, 1.449, 23.753], [6.929, 5.262, 20.056], [1.557, 9.463, 21.985], [9.331, 3.192, 18.854], [1.275, 2.382, 18.358], [1.557, 7.99, 23.373], [7.217, 8.079, 19.826], [2.696, 3.203, 17.018], [8.559, 4.218, 21.987], [5.218, 6.759, 18.51], [5.832, 3.957, 17.295], [9.492, 1.013, 16.759], [5.075, 8.236, 19.789], [5.066, 1.492, 21.792], [8.558, 6.745, 21.787], [3.305, 9.139, 23.804], [10.414, 5.689, 20.148], [3.469, 4.257, 15.154], [7.081, 0.817, 15.508], [4.831, 4.673, 19.083], [1.558, 2.744, 23.378], [8.61, 6.53, 19.673], [5.057, 7.992, 23.376], [9.465, 7.007, 15.875], [8.07, 5.777, 17.876], [10.31, 5.329, 22.27], [3.308, 6.696, 23.745], [1.562, 6.74, 21.787], [10.306, 9.14, 23.8], [3.308, 10.577, 22.275], [0.898, 6.435, 16.078], [6.807, 6.699, 23.744], [6.808, 9.141, 23.802], [8.559, 1.497, 21.792], [8.43, 9.661, 19.481], [1.56, 4.21, 21.983], [0.868, 4.69, 17.028], [3.309, 3.89, 23.8], [3.309, 5.329, 22.27], [8.557, 7.995, 23.372], [5.059, 2.745, 23.374], [3.31, 1.448, 23.745], [7.503, 3.714, 18.435], [1.554, 1.49, 21.795], [4.825, 9.744, 18.48], [1.815, 10.135, 17.925], [6.808, 10.583, 22.277], [9.741, 8.58, 14.52], [3.549, 5.09, 17.459], [7.959, 9.611, 17.513], [8.558, 2.745, 23.379], [10.176, 0.297, 20.075], [3.179, 5.252, 20.123], [6.812, 1.45, 23.752], [9.718, 8.168, 19.173], [1.54, 7.318, 17.83], [1.578, 0.836, 19.468], [0.349, 8.83, 17.675], [5.913, 9.681, 14.268], [9.009, 2.355, 13.133], [1.187, 2.436, 15.764], [3.105, 8.04, 19.96], [9.378, 2.193, 20.327], [7.05, 3.976, 13.506], [1.832, 3.674, 14.31], [10.149, 7.426, 13.025], [5.439, 8.607, 16.119], [3.263, 8.912, 16.882], [3.908, 1.883, 16.036], [8.257, 3.452, 16.354], [6.275, 3.136, 15.315], [3.866, 2.721, 18.663], [7.071, 7.208, 16.519], [6.738, 10.599, 20.227], [0.51, 0.625, 15.516]]}, "run_times": ["melt and quench of 2 cells with the learned potential PET-MAD, 64 runs (162 atoms): 2,129 to 5,358 s each on 4 vCPUs (AMD EPYC, Intel Xeon).", "r²SCAN relaxation, 128 runs (162 atoms): 332 to 5,263 s each on 16 vCPUs (AMD EPYC, Intel Xeon).", "HSE06 single point, 4 runs (162 atoms): 456 to 1,578 s each on 16 vCPUs (AMD EPYC, Intel Xeon)."]}